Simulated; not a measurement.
{"formula": "TlAgTe2", "space_group": "I-4m2", "property": "relaxed structure and ground state", "method": {"name": "r²SCAN", "program": "VASP 6.6.1", "in_general": "The crystal is relaxed with density functional theory in VASP, a plane-wave PAW code, using r²SCAN, a meta-GGA functional, with spin. DFT starts from a learned potential's guess (PET-MAD or PET-OMat) where that lies near the starting structure, and from the starting structure too where the guess goes far. A few collinear magnetic orders are tried wherever a moment survives, and the relaxation keeps the starting symmetry unless such an order lowers it. All this is at 0 K, for perfectly ordered crystals, without zero-point energy, spin–orbit coupling, a Hubbard U or long-range dispersion forces. VASP gives the energies, forces and stresses, and our own optimiser moves the atoms and the cell, with the stress corrected for the finite cutoff."}, "caution": "Some of these results are doubtful; see the notes after them.", "values": {"volume_Å3_per_atom": 29.95, "density_g_per_cm3": 7.87, "formation_energy_eV_per_atom": -0.047, "cohesive_energy_eV_per_atom": 2.42, "band_gap_eV": 0.0, "magnetic_order": "none"}, "structure": {"cell": {"a": 3.579, "c": 18.704}, "sites": [["Tl", "2a", 0, 0, 0], ["Ag", "2c", 0, 0.5, 0.25], ["Te", "4e", 0, 0, 0.3649]], "relaxed_in": "r²SCAN", "starting_structure": "a calculated one from the Materials Project", "before_relaxation": {"space_group": "I-4m2", "cell": {"a": 3.569, "c": 19.01}, "sites": [["Tl", "2a", 0, 0, 0], ["Ag", "2c", 0, 0.5, 0.25], ["Te", "4e", 0, 0, 0.3653]]}}, "notes_on_the_results": {"notes": ["Relaxed TlAgTe₂: space group I-4m2, 4 atoms in the primitive cell, 29.95 Å³ per atom, 7.87 g/cm³", "Neighbours: Tl has 8 Te at 3.58 Å and 4 Tl at 3.58 Å [distorted TlTe₈ cube]. Ag has 4 Te at 2.80 Å and 4 Ag at 3.58 Å. Te has 2 Ag at 2.80 Å (80° apart) and 4 Tl at 3.58 Å.", "Formation energy: −0.047 eV per atom, from hcp Tl (space group P6_3/mmc), fcc Ag (space group Fm-3m) and trigonal Te (space group P3_121).", "Magnetism: no moments. No lower state came from starting with parallel spins.", "Band gap (r²SCAN): none, so it is a metal. The density of states at the Fermi level, averaged over about 0.1 eV, is 0.40 per eV per atom."], "on_the_method": {"caveats": ["This structure dates from 1964 and is doubtful: its published cell changes greatly when it is relaxed."]}}, "run_times": {"this_calculation": ["The learned potential PET-MAD, first guess at the structure, which DFT may not use (4 atoms): 10 s on 4 vCPUs (AMD EPYC).", "VASP, r²SCAN single point, 3 runs (4 atoms, light settings): from 36 s (243 k-points) to 63 s (243 k-points, spin-polarised) on 4 vCPUs, summing to 2.3 min.", "The learned potential PET-OMat, finite-difference Hessian to precondition DFT's relaxation, 2 runs (4 atoms): 7 to 8 s each on 4 vCPUs (AMD EPYC).", "VASP, r²SCAN relaxation (4 atoms, 243 k-points, 5 steps): 5.7 min on 4 vCPUs (AMD EPYC).", "VASP, r²SCAN relaxation (4 atoms, 1,125 k-points, 3 steps): 4.1 min on 16 vCPUs (Intel Xeon).", "VASP, r²SCAN single point with band energies (4 atoms, 512 k-points, bands at 127 k-points): 3.5 min on 4 vCPUs (Intel Xeon).", "Together these used 1.9 vCPU-hours."]}}